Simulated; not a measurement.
{"material": "amorphous Hf₂Ta₂O₉ on Si", "family": "amorphous insulators on silicon, germanium and other cubic channels", "design": {"channel": "Si", "host": "Ta", "guest": "Hf", "share": 0.5, "nitrogen": 0}, "what": "one periodic stack of amorphous Hf₂Ta₂O₉ and Si(001), with two interfaces", "formula": "Hf16Ta16O88Si88", "method": "A stack is periodic, with two abrupt interfaces on Si(001), and has no native oxide, interlayer, hydrogen or fixed charge. The insulator has just enough extra anions to take the electrons of the faces' cut bonds. The insulator was melted and quenched between the faces by the learned potential PET-MAD, with every mass set to 25 u, under restraints that keep the channel whole, its back bonds free of anions, the anions apart and the film unpolarised. Then r²SCAN relaxed it for up to about eight steps at one k-point, with the channel's inner planes held, and lined up the two sides by the potentials at their atoms. The insulator's edges are medians over 6 cells of the glass alone, which PET-MAD quenched and r²SCAN relaxed. They are from PBE0 with 1/ε∞ of exact exchange, in one snapshot of PET-MAD's zero-point and 300 K vibrations. The channel's edges are HSE06's at r²SCAN's lattice, with the valence edge raised as spin–orbit coupling raises r²SCAN's. The code is our DFT code, but for the channel's lattice and spin–orbit shift and the glass's ε∞, which are VASP's.", "check_against_measurements": {"summary": "This method failed its check, against internal photoemission from one group on 12 channels and photoemission from seven groups on silicon. Between channels, a change in the insulator's conduction edge over the channel's valence edge was 0.68 eV off (root mean square), where 0.5 was allowed and predicting no change gives 0.70. A change of insulator was 0.69 eV off for electrons, against 0.64, and 0.87 for holes, against 0.92. Without silica, both were about twice as far off as predicting no change. Against internal photoemission, the conduction edges of insulators other than silica lay 0.5 eV too low on silicon, on average, and 0.5 eV too high on germanium. Barriers for holes were 0.7 eV too high on average, and Al₂O₃'s and HfO₂'s on silicon 0.9 to 2.3 eV too high. Nine of the alloy channels weren't compared, SiGe among them. The channel's gap, which the barrier for electrons subtracts, is unchecked, as are the density, the permittivity and the bonds.", "properties": {}}, "caveats": ["The potential feels no long-range field, and it sets where the ions near the interface end up, and so the interface's dipole. Melting eight pairs again in r²SCAN moved their mean barriers by up to 0.7 eV, and the standard errors leave that out.", "A stack has a gap if r²SCAN gives it over 0.3 eV at its one k-point. The others are averaged in, and the mean is unsound if they are the majority.", "By our own rule, a cell is partly crystallised if its cations' strongest Bragg peak is over half a perfect crystal's. Glassy ones have 0.15 to 0.4 of it, and some lie between.", "The hybrid's gaps of these glasses can miss those of real films by about 2 eV either way. Silica's is 9.9 eV against a measured 8.9 (Afanas'ev and Stesmans, 2000)."], "against_photoemission": "This very pair wasn't compared. In the check's Al₂Hf₂O₇ on Si, the insulator's conduction edge over the channel's valence edge is 0.76 eV below one group's measured value, and the barrier for holes is 1.77 eV above one group's measured value. In the check's HfO₂ on Si, the insulator's conduction edge over the channel's valence edge is 0.65 eV below the median of 3 series of measurements (whose values span 0.1 eV), and the barrier for holes is 1.12 eV above the median of 6 series of measurements (whose values span 0.6 eV). In the check's Hf₀.₇Si₀.₃O₂ on Si, the insulator's conduction edge over the channel's valence edge is 0.37 eV below the median of 2 series of measurements (whose values span 0.5 eV), and the barrier for holes is 1.20 eV above the median of 2 series of measurements (whose values span 0.6 eV). In the check's Hf₀.₉Si₀.₁O₂ on Si, the insulator's conduction edge over the channel's valence edge is 0.25 eV below one group's measured value, and the barrier for holes is 0.63 eV above one group's measured value. In the check's Ta₂O₅ on Si, the barrier for holes is 0.53 eV above one group's measured value. This design may miss by another amount.", "this_stack": {"electron_barrier_ev": 0.94, "hole_barrier_ev": 3.821, "r2scan_gap_at_one_k_point_ev": 1.228}, "mean_of_all_stacks": {"electron_barrier_ev": 1.043, "hole_barrier_ev": 3.718, "percent_with_a_gap": 100.0}, "partly_crystallised": false, "strongest_bragg_peak_of_the_cations": 0.225, "mean_atom_of_the_channel_faces": {"bonds_to_insulator_anions": 2.0, "bonds_to_insulator_cations": 0.0, "bonds_along_the_face": 0.0, "share_with_under_four_bonds": 0.0}, "largest_force_left_ev_angstrom": 0.532, "quench_ps": 13.8, "structure_from_learned_potential": {"lattice_angstrom": [[10.88, 0.0, 0.0], [0.0, 10.88, 0.0], [0.0, 0.0, 30.042]], "sites_fractional": [["Si", 0.9797, 0.9796, 0.4455], ["Si", 0.2686, 0.2716, 0.4598], ["Si", 0.9661, 0.4993, 0.4564], ["Si", 0.2663, 0.782, 0.4496], ["Si", 0.4784, 0.9839, 0.4525], ["Si", 0.7711, 0.2805, 0.4552], ["Si", 0.4648, 0.4891, 0.4542], ["Si", 0.7686, 0.7824, 0.4534], ["Si", 0.1204, 0.3818, 0.4148], ["Si", 0.3708, 0.1314, 0.41], ["Si", 0.1239, 0.8771, 0.4021], ["Si", 0.3664, 0.6283, 0.4068], ["Si", 0.6203, 0.3824, 0.4115], ["Si", 0.8697, 0.1321, 0.4078], ["Si", 0.6242, 0.882, 0.4075], ["Si", 0.8649, 0.6311, 0.4073], ["Si", 0.0034, 0.2536, 0.3646], ["Si", 0.2522, 0.0061, 0.3615], ["Si", 0.9983, 0.7461, 0.3612], ["Si", 0.2435, 0.4984, 0.3636], ["Si", 0.5016, 0.2514, 0.3643], ["Si", 0.749, 0.0047, 0.3619], ["Si", 0.5014, 0.7495, 0.363], ["Si", 0.7447, 0.5008, 0.3629], ["Si", 0.125, 0.125, 0.3169], ["Si", 0.375, 0.375, 0.3169], ["Si", 0.125, 0.625, 0.3169], ["Si", 0.375, 0.875, 0.3169], ["Si", 0.625, 0.125, 0.3169], ["Si", 0.875, 0.375, 0.3169], ["Si", 0.625, 0.625, 0.3169], ["Si", 0.875, 0.875, 0.3169], ["Si", 0.0, 0.0, 0.2716], ["Si", 0.25, 0.25, 0.2716], ["Si", 0.0, 0.5, 0.2716], ["Si", 0.25, 0.75, 0.2716], ["Si", 0.5, 0.0, 0.2716], ["Si", 0.75, 0.25, 0.2716], ["Si", 0.5, 0.5, 0.2716], ["Si", 0.75, 0.75, 0.2716], ["Si", 0.125, 0.375, 0.2263], ["Si", 0.375, 0.125, 0.2263], ["Si", 0.125, 0.875, 0.2263], ["Si", 0.375, 0.625, 0.2263], ["Si", 0.625, 0.375, 0.2263], ["Si", 0.875, 0.125, 0.2263], ["Si", 0.625, 0.875, 0.2263], ["Si", 0.875, 0.625, 0.2263], ["Si", 0.0, 0.25, 0.1811], ["Si", 0.25, 0.0, 0.1811], ["Si", 0.0, 0.75, 0.1811], ["Si", 0.25, 0.5, 0.1811], ["Si", 0.5, 0.25, 0.1811], ["Si", 0.75, 0.0, 0.1811], ["Si", 0.5, 0.75, 0.1811], ["Si", 0.75, 0.5, 0.1811], ["Si", 0.125, 0.125, 0.1358], ["Si", 0.375, 0.375, 0.1358], ["Si", 0.125, 0.625, 0.1358], ["Si", 0.375, 0.875, 0.1358], ["Si", 0.625, 0.125, 0.1358], ["Si", 0.875, 0.375, 0.1358], ["Si", 0.625, 0.625, 0.1358], ["Si", 0.875, 0.875, 0.1358], ["Si", 0.0039, 0.9957, 0.0892], ["Si", 0.259, 0.2418, 0.0918], ["Si", 0.0012, 0.4989, 0.0895], ["Si", 0.249, 0.7501, 0.0883], ["Si", 0.5014, 0.9987, 0.089], ["Si", 0.7518, 0.2473, 0.0888], ["Si", 0.5028, 0.4964, 0.0914], ["Si", 0.7562, 0.7431, 0.0909], ["Si", 0.1325, 0.3666, 0.05], ["Si", 0.378, 0.1216, 0.0412], ["Si", 0.1246, 0.8706, 0.0393], ["Si", 0.3801, 0.6218, 0.0466], ["Si", 0.6224, 0.371, 0.044], ["Si", 0.8809, 0.1227, 0.044], ["Si", 0.6296, 0.8672, 0.0476], ["Si", 0.8765, 0.6193, 0.0416], ["Si", 0.0372, 0.2254, 0.0027], ["Si", 0.2368, 0.0139, 0.9946], ["Si", 0.9674, 0.7721, 0.9941], ["Si", 0.2664, 0.4788, 0.0055], ["Si", 0.4729, 0.2782, 0.9964], ["Si", 0.764, 0.9797, 0.0027], ["Si", 0.5307, 0.7192, 0.0026], ["Si", 0.7306, 0.5074, 0.9978], ["Hf", 0.3382, 0.05, 0.7929], ["Ta", 0.1605, 0.9586, 0.6888], ["O", 0.3535, 0.2454, 0.8256], ["O", 0.18, 0.5868, 0.5681], ["O", 0.4966, 0.5696, 0.4985], ["O", 0.9583, 0.5288, 0.899], ["O", 0.4744, 0.7728, 0.9575], ["O", 0.0405, 0.8935, 0.5552], ["O", 0.8359, 0.3596, 0.8439], ["O", 0.5343, 0.6169, 0.6861], ["O", 0.0369, 0.1283, 0.5835], ["Ta", 0.7456, 0.4478, 0.8072], ["O", 0.1123, 0.1231, 0.675], ["Ta", 0.4944, 0.2407, 0.6347], ["O", 0.7066, 0.773, 0.8926], ["O", 0.239, 0.7396, 0.9041], ["Ta", 0.6527, 0.7755, 0.8326], ["O", 0.7189, 0.2227, 0.5008], ["O", 0.705, 0.744, 0.5009], ["O", 0.0375, 0.7143, 0.8556], ["O", 0.0485, 0.988, 0.8871], ["O", 0.0194, 0.6013, 0.7721], ["Hf", 0.1574, 0.0633, 0.5381], ["O", 0.7734, 0.4454, 0.9515], ["O", 0.2958, 0.9636, 0.9487], ["Ta", 0.0172, 0.096, 0.8405], ["O", 0.945, 0.3249, 0.6965], ["Hf", 0.8891, 0.3489, 0.9122], ["O", 0.9897, 0.585, 0.5003], ["O", 0.1895, 0.4735, 0.8777], ["O", 0.8316, 0.4518, 0.7497], ["O", 0.8844, 0.8743, 0.4657], ["Ta", 0.9331, 0.7627, 0.6717], ["O", 0.8457, 0.1297, 0.6408], ["O", 0.4772, 0.8154, 0.5735], ["Ta", 0.0244, 0.4668, 0.7348], ["O", 0.3684, 0.6467, 0.7389], ["O", 0.3101, 0.992, 0.5631], ["Hf", 0.4101, 0.8679, 0.9087], ["O", 0.6318, 0.6167, 0.9868], ["O", 0.2479, 0.0204, 0.7372], ["O", 0.5754, 0.4414, 0.8249], ["O", 0.0163, 0.9109, 0.6492], ["O", 0.4213, 0.8855, 0.7637], ["O", 0.7579, 0.5971, 0.8384], ["O", 0.0778, 0.3928, 0.6209], ["Hf", 0.7632, 0.2908, 0.7103], ["O", 0.5731, 0.6905, 0.7794], ["O", 0.6096, 0.1919, 0.6788], ["O", 0.8011, 0.881, 0.6411], ["O", 0.8637, 0.878, 0.9841], ["O", 0.8593, 0.0988, 0.8169], ["O", 0.2317, 0.2087, 0.5069], ["Hf", 0.871, 0.6928, 0.8835], ["O", 0.86, 0.7788, 0.7274], ["O", 0.6165, 0.1832, 0.849], ["O", 0.7793, 0.0064, 0.5534], ["O", 0.0038, 0.6875, 0.608], ["O", 0.371, 0.1275, 0.6343], ["O", 0.1856, 0.5469, 0.966], ["Ta", 0.3562, 0.5075, 0.6972], ["O", 0.1991, 0.7492, 0.4958], ["O", 0.4762, 0.8587, 0.6668], ["O", 0.7034, 0.4011, 0.6597], ["Ta", 0.6278, 0.1357, 0.9121], ["O", 0.0173, 0.5923, 0.6826], ["O", 0.6216, 0.5823, 0.5864], ["O", 0.1981, 0.4492, 0.7115], ["O", 0.4307, 0.3979, 0.6509], ["O", 0.4761, 0.7363, 0.8542], ["O", 0.0834, 0.8172, 0.7179], ["O", 0.0818, 0.3681, 0.7816], ["O", 0.872, 0.3862, 0.469], ["O", 0.1334, 0.1203, 0.9847], ["O", 0.7912, 0.1959, 0.9111], ["O", 0.6502, 0.903, 0.7225], ["Hf", 0.0078, 0.229, 0.6417], ["O", 0.0628, 0.0403, 0.4836], ["Hf", 0.6389, 0.1124, 0.5432], ["O", 0.5337, 0.0302, 0.4999], ["O", 0.5351, 0.9921, 0.8991], ["Hf", 0.1582, 0.8577, 0.8585], ["Hf", 0.187, 0.3341, 0.8326], ["O", 0.3791, 0.8746, 0.4645], ["Ta", 0.514, 0.7986, 0.724], ["O", 0.4954, 0.1406, 0.7732], ["Hf", 0.5673, 0.691, 0.5381], ["Ta", 0.3864, 0.6476, 0.8044], ["Ta", 0.6557, 0.5599, 0.6467], ["Hf", 0.7006, 0.0157, 0.6715], ["O", 0.7717, 0.1109, 0.7286], ["O", 0.6681, 0.2976, 0.7703], ["O", 0.8358, 0.7975, 0.8212], ["Ta", 0.4143, 0.9436, 0.6109], ["O", 0.9925, 0.7231, 0.9425], ["O", 0.5613, 0.2559, 0.5784], ["O", 0.5263, 0.2389, 0.9469], ["O", 0.6863, 0.041, 0.9633], ["O", 0.2447, 0.7297, 0.8126], ["O", 0.3167, 0.9512, 0.8501], ["Hf", 0.9144, 0.9793, 0.5943], ["Ta", 0.1214, 0.5584, 0.6256], ["O", 0.3459, 0.4807, 0.811], ["O", 0.4413, 0.3877, 0.7382], ["Ta", 0.1268, 0.6007, 0.9108], ["O", 0.5784, 0.0316, 0.6128], ["O", 0.2644, 0.9031, 0.6452], ["Ta", 0.4834, 0.3215, 0.7928], ["O", 0.0421, 0.2552, 0.8688], ["O", 0.2759, 0.5998, 0.651], ["O", 1.0, 0.3068, 0.9604], ["O", 0.6313, 0.9358, 0.8156], ["O", 0.3725, 0.3781, 0.4695], ["Hf", 0.0712, 0.7087, 0.5389], ["O", 0.0638, 0.9289, 0.8047], ["Hf", 0.9801, 0.779, 0.7783], ["O", 0.3662, 0.3808, 0.9842], ["O", 0.1643, 0.1417, 0.8102], ["O", 0.7911, 0.6492, 0.6568], ["Hf", 0.6847, 0.0991, 0.7933]]}, "structure_after_r2scan": {"lattice_angstrom": [[10.88, 0.0, 0.0], [0.0, 10.88, 0.0], [0.0, 0.0, 30.042]], "sites_fractional": [["Si", 0.9806, 0.9806, 0.4459], ["Si", 0.2713, 0.2708, 0.4586], ["Si", 0.968, 0.4994, 0.4575], ["Si", 0.2649, 0.7828, 0.4498], ["Si", 0.4782, 0.9824, 0.4512], ["Si", 0.7702, 0.2847, 0.4548], ["Si", 0.4681, 0.4859, 0.4537], ["Si", 0.7715, 0.7823, 0.4532], ["Si", 0.1213, 0.3822, 0.4158], ["Si", 0.372, 0.1313, 0.4094], ["Si", 0.123, 0.8776, 0.4023], ["Si", 0.3672, 0.6281, 0.4083], ["Si", 0.6215, 0.3834, 0.4104], ["Si", 0.8695, 0.1336, 0.4091], ["Si", 0.6247, 0.8798, 0.4078], ["Si", 0.8678, 0.6307, 0.4081], ["Si", 0.0034, 0.2542, 0.3648], ["Si", 0.2522, 0.0055, 0.3613], ["Si", 0.9986, 0.7464, 0.361], ["Si", 0.2443, 0.4987, 0.3639], ["Si", 0.5021, 0.2517, 0.3636], ["Si", 0.7497, 0.0047, 0.3624], ["Si", 0.5008, 0.7486, 0.363], ["Si", 0.747, 0.5022, 0.3625], ["Si", 0.125, 0.125, 0.3169], ["Si", 0.375, 0.375, 0.3169], ["Si", 0.125, 0.625, 0.3169], ["Si", 0.375, 0.875, 0.3169], ["Si", 0.625, 0.125, 0.3169], ["Si", 0.875, 0.375, 0.3169], ["Si", 0.625, 0.625, 0.3169], ["Si", 0.875, 0.875, 0.3169], ["Si", 0.0, 0.0, 0.2716], ["Si", 0.25, 0.25, 0.2716], ["Si", 0.0, 0.5, 0.2716], ["Si", 0.25, 0.75, 0.2716], ["Si", 0.5, 0.0, 0.2716], ["Si", 0.75, 0.25, 0.2716], ["Si", 0.5, 0.5, 0.2716], ["Si", 0.75, 0.75, 0.2716], ["Si", 0.125, 0.375, 0.2263], ["Si", 0.375, 0.125, 0.2263], ["Si", 0.125, 0.875, 0.2263], ["Si", 0.375, 0.625, 0.2263], ["Si", 0.625, 0.375, 0.2263], ["Si", 0.875, 0.125, 0.2263], ["Si", 0.625, 0.875, 0.2263], ["Si", 0.875, 0.625, 0.2263], ["Si", 0.0, 0.25, 0.1811], ["Si", 0.25, 0.0, 0.1811], ["Si", 0.0, 0.75, 0.1811], ["Si", 0.25, 0.5, 0.1811], ["Si", 0.5, 0.25, 0.1811], ["Si", 0.75, 0.0, 0.1811], ["Si", 0.5, 0.75, 0.1811], ["Si", 0.75, 0.5, 0.1811], ["Si", 0.125, 0.125, 0.1358], ["Si", 0.375, 0.375, 0.1358], ["Si", 0.125, 0.625, 0.1358], ["Si", 0.375, 0.875, 0.1358], ["Si", 0.625, 0.125, 0.1358], ["Si", 0.875, 0.375, 0.1358], ["Si", 0.625, 0.625, 0.1358], ["Si", 0.875, 0.875, 0.1358], ["Si", 0.0041, 0.9965, 0.0891], ["Si", 0.2587, 0.2403, 0.0909], ["Si", 0.0012, 0.4986, 0.0895], ["Si", 0.2489, 0.7508, 0.0889], ["Si", 0.4998, 0.9999, 0.0887], ["Si", 0.7516, 0.248, 0.0887], ["Si", 0.5038, 0.4962, 0.0915], ["Si", 0.7551, 0.7445, 0.0911], ["Si", 0.1308, 0.3655, 0.0493], ["Si", 0.3755, 0.117, 0.0381], ["Si", 0.1258, 0.8714, 0.0392], ["Si", 0.3816, 0.6245, 0.0477], ["Si", 0.6236, 0.3723, 0.043], ["Si", 0.8815, 0.1244, 0.0436], ["Si", 0.6293, 0.8705, 0.0476], ["Si", 0.8759, 0.6206, 0.0418], ["Si", 0.0383, 0.2227, 0.0015], ["Si", 0.2318, 0.006, 0.9889], ["Si", 0.9668, 0.7757, 0.9966], ["Si", 0.2674, 0.482, 0.0079], ["Si", 0.4694, 0.2811, 0.9975], ["Si", 0.7652, 0.9815, 0.003], ["Si", 0.5306, 0.7227, 0.0036], ["Si", 0.7301, 0.5132, 0.9976], ["Hf", 0.3327, 0.0216, 0.7914], ["Ta", 0.179, 0.9618, 0.6811], ["O", 0.3702, 0.2913, 0.8434], ["O", 0.1892, 0.5936, 0.5713], ["O", 0.5086, 0.558, 0.4996], ["O", 0.9651, 0.5372, 0.8971], ["O", 0.4739, 0.7821, 0.9589], ["O", 0.0418, 0.8926, 0.5564], ["O", 0.8327, 0.366, 0.8428], ["O", 0.546, 0.5933, 0.6886], ["O", 0.045, 0.1294, 0.5834], ["Ta", 0.7449, 0.4545, 0.8053], ["O", 0.1332, 0.1308, 0.6717], ["Ta", 0.4815, 0.2014, 0.6414], ["O", 0.7039, 0.7719, 0.8892], ["O", 0.256, 0.7296, 0.8996], ["Ta", 0.6678, 0.7729, 0.8265], ["O", 0.71, 0.2337, 0.501], ["O", 0.7125, 0.7402, 0.5016], ["O", 0.045, 0.7379, 0.8627], ["O", 0.0475, 0.0262, 0.8921], ["O", 0.0141, 0.6074, 0.7746], ["Hf", 0.1647, 0.0619, 0.5375], ["O", 0.7791, 0.4583, 0.9505], ["O", 0.2693, 0.9473, 0.939], ["Ta", 0.0337, 0.1168, 0.8403], ["O", 0.9563, 0.3189, 0.6992], ["Hf", 0.8917, 0.3578, 0.9112], ["O", 0.9923, 0.5827, 0.5026], ["O", 0.1947, 0.4677, 0.889], ["O", 0.8327, 0.4505, 0.7476], ["O", 0.8849, 0.8763, 0.4667], ["Ta", 0.9497, 0.7706, 0.6753], ["O", 0.8554, 0.1354, 0.6446], ["O", 0.4816, 0.7979, 0.5716], ["Ta", 0.0209, 0.4697, 0.7381], ["O", 0.3768, 0.6317, 0.7409], ["O", 0.3218, 0.9958, 0.5651], ["Hf", 0.4234, 0.857, 0.9043], ["O", 0.6298, 0.6209, 0.9858], ["O", 0.2485, 0.0072, 0.7353], ["O", 0.5784, 0.4425, 0.8234], ["O", 0.019, 0.9285, 0.6524], ["O", 0.4196, 0.8516, 0.7661], ["O", 0.7691, 0.6006, 0.8373], ["O", 0.0837, 0.3971, 0.6221], ["Hf", 0.7741, 0.2802, 0.7094], ["O", 0.6114, 0.6883, 0.7733], ["O", 0.6181, 0.1834, 0.6793], ["O", 0.8135, 0.8775, 0.64], ["O", 0.8637, 0.8803, 0.9834], ["O", 0.8734, 0.1119, 0.8166], ["O", 0.2365, 0.205, 0.5061], ["Hf", 0.8742, 0.6992, 0.8839], ["O", 0.8857, 0.8034, 0.7312], ["O", 0.6143, 0.191, 0.8467], ["O", 0.7754, 0.0236, 0.5592], ["O", 0.0163, 0.6941, 0.6127], ["O", 0.3652, 0.0805, 0.6504], ["O", 0.1852, 0.5615, 0.9711], ["Ta", 0.3575, 0.4785, 0.7043], ["O", 0.1978, 0.7509, 0.4966], ["O", 0.4525, 0.8157, 0.6665], ["O", 0.7209, 0.3954, 0.6598], ["Ta", 0.6263, 0.1392, 0.9139], ["O", 0.031, 0.5932, 0.686], ["O", 0.6481, 0.5836, 0.5902], ["O", 0.1973, 0.4379, 0.7164], ["O", 0.4186, 0.3542, 0.6619], ["O", 0.4776, 0.7424, 0.8478], ["O", 0.1044, 0.8194, 0.7142], ["O", 0.0772, 0.3746, 0.7852], ["O", 0.8719, 0.3877, 0.4707], ["O", 0.1312, 0.1169, 0.9818], ["O", 0.7835, 0.2098, 0.9101], ["O", 0.6399, 0.8865, 0.7136], ["Hf", 0.0177, 0.2322, 0.6422], ["O", 0.0629, 0.038, 0.4853], ["Hf", 0.6331, 0.1192, 0.5411], ["O", 0.5378, 0.0269, 0.4986], ["O", 0.5352, 0.9966, 0.8973], ["Hf", 0.1555, 0.8846, 0.8758], ["Hf", 0.1983, 0.3588, 0.8354], ["O", 0.3738, 0.8796, 0.4649], ["Ta", 0.5156, 0.7696, 0.7217], ["O", 0.4806, 0.1248, 0.7791], ["Hf", 0.5823, 0.6761, 0.5389], ["Ta", 0.3525, 0.6797, 0.8032], ["Ta", 0.6774, 0.5568, 0.6506], ["Hf", 0.7122, 0.0079, 0.6717], ["O", 0.7765, 0.0974, 0.7301], ["O", 0.6778, 0.2883, 0.769], ["O", 0.852, 0.7999, 0.8217], ["Ta", 0.4147, 0.9161, 0.6107], ["O", 0.0003, 0.7298, 0.9449], ["O", 0.5302, 0.2262, 0.5828], ["O", 0.5229, 0.2401, 0.9476], ["O", 0.6879, 0.043, 0.9624], ["O", 0.2066, 0.7589, 0.8023], ["O", 0.3171, 0.9414, 0.8514], ["Hf", 0.9209, 0.983, 0.5942], ["Ta", 0.1343, 0.5597, 0.6291], ["O", 0.2975, 0.5245, 0.8158], ["O", 0.4275, 0.3744, 0.7522], ["Ta", 0.1326, 0.6064, 0.9143], ["O", 0.5715, 0.0085, 0.6216], ["O", 0.2532, 0.8718, 0.6354], ["Ta", 0.4962, 0.2967, 0.8034], ["O", 0.0474, 0.2757, 0.8684], ["O", 0.2917, 0.5753, 0.6547], ["O", 0.9955, 0.3038, 0.9595], ["O", 0.6462, 0.9361, 0.8108], ["O", 0.3761, 0.3755, 0.47], ["Hf", 0.0756, 0.7067, 0.5407], ["O", 0.0809, 0.9503, 0.8135], ["Hf", 0.0146, 0.7902, 0.7826], ["O", 0.3647, 0.3849, 0.9845], ["O", 0.1929, 0.1584, 0.8134], ["O", 0.8046, 0.6525, 0.6663], ["Hf", 0.7044, 0.1011, 0.7944]]}, "definitions": "The barrier for holes is the channel's valence edge less the insulator's, and that for electrons is the insulator's conduction edge less the channel's. By our own rule, the glass's valence edge passes over one filled level for every 20 anions, which in oxides usually puts it 0.2 to 0.7 eV under the highest, and with nitrogen can put it further. Its conduction edge passes over up to as many empty levels that are spread over fewer than ten atoms.", "run_times": ["r²SCAN and HSE06 on the channel's crystal in our DFT code (8 atoms): 26 s on 16 vCPUs (Intel Xeon).", "melt, quench and vibrations of the glass with PET-MAD, 6 runs (104 atoms): 1,534 to 1,599 s each on 4 vCPUs (AMD EPYC).", "r²SCAN relaxation of the glass in our DFT code, 6 runs (104 atoms): 231 to 659 s each on 16 vCPUs (AMD EPYC, Intel Xeon).", "levels of the glass in our DFT code, once with HSE06 and twice with dielectric-dependent PBE0, 6 runs (104 atoms): 315 to 992 s each on 16 vCPUs (AMD EPYC, Intel Xeon).", "melt and quench of the insulator on the channel with PET-MAD, 10 runs (208 atoms): 1,028 to 1,961 s each on 16 vCPUs (AMD EPYC, Intel Xeon).", "r²SCAN relaxation of the stack in our DFT code, 10 runs (208 atoms): 125 to 600 s each on 16 vCPUs (AMD EPYC, Intel Xeon)."]}